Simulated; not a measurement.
{"formula": "Cs2Y2Bi2S", "space_group": "I4/mmm", "property": "relaxed structure and formation energy", "method": {"name": "r²SCAN+rVV10", "program": "dft"}, "notes": ["A learned potential took the relaxation's first steps, and DFT finished it. No distortion of lower symmetry was looked for, except any that an order of spins or orbitals brings, so the crystal may be unstable against one.", "The hull is built from a list of measured and predicted phases of these elements, in the same method. Most of those were relaxed by a learned potential and then loosely by DFT, which in a few left the potential's cell as it was.", "In our tests the cohesive energies of 22 transition metals missed by 0.4 eV per atom on average, and a compound carries its elements' errors in proportion.", "Without spin–orbit coupling, which lowers free atoms of Tl, Pb, Bi and Po, the cohesive energy is too high.", "The states at the Fermi level are averaged over about 0.1 eV.", "Our list of phases has no other structure of this formula, so none was compared."], "structure": {"cell": {"a": 5.274, "c": 19.45}, "sites": [["Cs", "4e", 0, 0, 0.1828], ["Y", "4c", 0, 0.5, 0], ["Bi", "4e", 0, 0, 0.3949], ["S", "2a", 0, 0, 0]], "relaxed_in": "r²SCAN+rVV10", "before_relaxation": {"source": "a guess, made by putting other elements into another crystal's structure, and relaxing or resizing it with learned potentials", "space_group": "I4/mmm", "cell": {"a": 5.346, "c": 19.49}, "sites": [["Cs", "4e", 0, 0, 0.1833], ["Y", "4c", 0, 0.5, 0], ["Bi", "4e", 0, 0, 0.3965], ["S", "2a", 0, 0, 0]]}}, "values": {"formation_energy_eV_per_atom": -1.274, "energy_above_hull_meV_per_atom": 0, "cohesive_energy_eV_per_atom": 3.9, "band_gap_eV": 0.0, "states_at_fermi_level_per_eV_per_atom": 0.28, "unenhanced_sommerfeld_coefficient_mJ_per_K2_per_mol_of_atoms": 0.66, "density_g_per_cm3": 5.49, "volume_Å3_per_atom": 38.65, "magnetic_order": "none", "formation_energy_with_spin_orbit_eV_per_atom": -1.265, "band_gap_with_spin_orbit_eV": 0.0, "states_at_fermi_level_with_spin_orbit_per_eV_per_atom": null, "dimensions_of_bonding": 3, "is_polar": false, "nearest_neighbours_Å": {"Y–S": 2.64, "Y–Bi": 3.34, "Cs–S": 3.55}, "neighbours": {"Cs": "1 S at 3.55 Å and 5 Bi (4 at 4.02 and 1 at 4.13 Å)", "Y": "2 S at 2.64 Å (180° apart) and 4 Bi at 3.34 Å", "Bi": "4 Y at 3.34 Å, 5 Cs (4 at 4.02 and 1 at 4.13 Å) and 1 Bi at 4.09 Å", "S": "4 Y at 2.64 Å and 2 Cs at 3.55 Å [SY₄Cs₂ octahedron]"}, "shortest_distances_of_other_pairs_Å": {"Y–Y": 3.73}, "lowest_mixture_of_other_formulas": [{"formula": "YBi", "space_group": "Fm-3m", "share_of_atoms": 0.429, "formation_energy_eV_per_atom": -1.141, "structure_is_from": "the Materials Project"}, {"formula": "Cs3Bi", "space_group": "Fm-3m", "share_of_atoms": 0.286, "formation_energy_eV_per_atom": -0.538, "structure_is_from": "the Materials Project"}, {"formula": "CsYS2", "space_group": "P6_3/mmc", "share_of_atoms": 0.286, "formation_energy_eV_per_atom": -2.181, "structure_is_by_analogy": true}], "energy_above_that_mixture_meV_per_atom": -8}, "notes_on_the_results": {"notes": ["The values with spin–orbit coupling rest on a further run, with no atom moved. All the others leave it out. The states vary steeply with energy near the Fermi level, so their average can be far from the density at that level itself.", "The formation energy is relative to bcc Cs, hcp Y (ferromagnetic in r²SCAN+rVV10, unlike the real metal; the moments lower that metal by about 40 meV per Y atom), rhombohedral Bi and orthorhombic S₈.", "The relaxed crystal is itself among the listed phases, one built by analogy with a form of Cs₂Sc₂Bi₂S.", "No moments survive from a start with parallel spins.", "It has no gap, as the valence and conduction bands overlap, by at least 0.39 eV.", "With spin–orbit coupling any gap is at most 0.05 eV."], "on_the_method": {"known_error": "On compounds with a large volume per atom in our tests, it missed measured formation enthalpies by 0.06 eV per atom and volumes by 1.7% on average. Its competing phases and elements may have used any of our builds. Put on one zero, their energies agreed within 0.13 meV per atom in nine of ten, but about one magnetic run in fifty ended in another state."}}, "run_times": {"relaxation_and_ground_state": ["The learned potential PET-MAD, first guess at the structure, which DFT may not use (7 atoms): 12 s on 4 vCPUs (AMD EPYC).", "r²SCAN+rVV10 single point, 3 runs (7 atoms): from 10 s (147 k-points, light settings) to 12 s (147 k-points, spin-polarised, light settings) on 4 vCPUs (Intel Xeon), summing to 33 s.", "r²SCAN+rVV10 relaxation, 2 runs (7 atoms): 8 s (147 k-points, 6 steps) and 14 s (392 k-points, 4 steps) on 16 vCPUs (Intel Xeon).", "r²SCAN+rVV10 single point with band energies, 2 runs (7 atoms, 243 k-points): 12 s (bands at 87 k-points) and 13 s (bands at 285 k-points) on 16 vCPUs (Intel Xeon).", "r²SCAN+rVV10 single point with band energies, 2 runs (7 atoms, 243 k-points): 12 s (bands at 6 k-points) and 14 s (bands at 20 k-points) on 4 vCPUs (Intel Xeon).", "r²SCAN+rVV10 single point with density of states (7 atoms, 64 k-points, 512-point k-mesh for the density of states): 16 s on 4 vCPUs (Intel Xeon).", "r²SCAN+rVV10+SOC single point with density of states (7 atoms, 64 k-points, 512-point k-mesh for the density of states): 48 s on 16 vCPUs (Intel Xeon).", "r²SCAN+rVV10+SOC single point with band energies (7 atoms, 64 k-points, bands at 12 k-points): 8 s on 16 vCPUs (Intel Xeon).", "Together these used 33 vCPU-minutes."]}}